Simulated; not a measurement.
{"material": "Fm-3m MgO(100) on P-6m2 WN(10-10)", "what": "A dielectric film's permittivity, and the inverse capacitance of its ideal interface, calculated in r²SCAN+rVV10", "check_against_measurements": "The interface capacitance from this method failed its check against measurements, so it is only an ideal, abrupt interface's and shouldn't be taken for a real device's. On six measured capacitors it did worse than guessing, being about 60 m²/F too low for two of amorphous Al₂O₃, for which sapphire stood in, and from 7 too low to 9 too high for the others. The permittivities were far better than guessing, but also missed the bars that were set beforehand: the static one through a few crystals with soft modes, and the electronic one narrowly.", "cell": {"method": "Both lattices are from r²SCAN+rVV10 in VASP, and the electrode is strained to fit the film. This is the pair's smallest fit, whose faces needn't be those that would grow. The learned potential PET-MAD, with D3's dispersion, relaxed 32 placings and chose the endings and how the two lie. r²SCAN+rVV10 in our DFT code then relaxed the stack to 0.01 eV/Å, within any symmetry that it nearly had, and with the electrode's last 3 Å held where that potential left it. The DFT runs have no spin. It wasn't searched for unstable modes, and nothing tests whether the two would react.", "film": {"bulk_lattice_lengths_A": [4.185, 4.185, 4.185], "atoms": 22, "thickness_between_outer_atoms_A": 21.1, "plane_at_the_interface_before_relaxing": "1 Mg and 1 O"}, "electrode": {"bulk_lattice_lengths_A": [2.845, 2.845, 2.888], "atoms": 8, "thickness_between_outer_atoms_A": 7.7, "plane_at_the_interface_before_relaxing": "1 N", "strain_in_the_plane": "+4.0% and +2.5%"}, "shortest_distance_across": "2.07 Å, from the electrode's N to the film's Mg"}, "definitions": "The permittivity is along the film's normal. For a film of thickness t, 1/C per area is t/(ε ε₀) plus this one interface's inverse capacitance, and a capacitor's other interface adds its own. t counts from where the film would begin if all its atoms had the density of its middle, and each Å by which that plane is moved into the film adds 11.29/ε m²/F. A negative value only means that the film acts thinner than t. The added oxide thickness is the same quantity in Å of SiO₂. The electrode's imperfect screening is included. A small part of that, the Fermi level's rise within its bands, was worked out from its levels outside the program. Here t counts from 1.01 Å above the electrode's highest atom. Our DFT code's own output counts t from the input's dielectric_boundary, midway between the two sides, and lacks that small part, so it prints another value.", "with_relaxed_ions": {"method": "r²SCAN+rVV10, on 9×9 k-points with 0.15 eV of Gaussian smearing. A charged sheet over the film draws in 3×10¹² electrons per cm², and the values come from a straight line through the potential's change in the film. The ions relax in its field, at 0 K, with the film free along its normal and in shear but clamped in its plane. Constant forces cancel those that the first relaxation left.", "program": "Our DFT code (PAW, 500 eV)", "known_error": "The permittivity was a median of 4% from measurements at room temperature, on 39 crystals, but four of the five measured above 30 came out 18 to 110% too high. The inverse capacitance failed its check, and in trials on about 40 stacks a thicker film, a tighter relaxation or an electrode's finer k-mesh moved it by up to 0.8 m²/F, but for one that then fell into another structure.", "errors_from_the_lines_bend_and_any_leak_alone": {"permittivity": 0.01, "inverse_capacitance_m2_per_F": 0.02}, "static_permittivity": 9.79, "inverse_interface_capacitance_m2_per_F": -3.7, "added_oxide_thickness_A": -1.3}, "with_frozen_ions": {"method": "r²SCAN+rVV10, on 9×9 k-points with 0.15 eV of Gaussian smearing. A charged sheet over the film draws in 3×10¹² electrons per cm², and the values come from a straight line through the potential's change in the film. The ions are frozen.", "program": "Our DFT code (PAW, 500 eV)", "known_error": "The permittivity was 5% too high on average, against 36 measured crystals. This inverse capacitance wasn't compared with measurements. A k-mesh twice as fine moved it by up to 0.3 m²/F on ten electrodes. VASP repeated it within 0.5 on five of the six stacks that had a value in both codes.", "errors_from_the_lines_bend_and_any_leak_alone": {"permittivity": 0.0009, "inverse_capacitance_m2_per_F": 0.01}, "electronic_permittivity": 3.02, "inverse_interface_capacitance_m2_per_F": 0.2, "added_oxide_thickness_A": 0.1}, "bulk_crystal": {"method": "The dielectric response of the film's bulk crystal in r²SCAN+rVV10, along the film's normal, at 0 K and in a fixed cell", "program": "our DFT code", "known_error": "Against measurements, the electronic value was 5% too high on average (41 crystals). The static one was a median of 5% off (43), but up to 60% too high where a mode is soft, and over three times too high in rutile.", "pressure_at_this_lattice_GPa": 1.3, "static_permittivity": 9.38, "electronic_permittivity": 3.01}, "structure": {"about": "As relaxed above. The first 22 atoms are the film's.", "cell_in_the_plane_A": [[2.959, 0.0], [0.0, 2.959]], "symbols": "Mg O Mg O Mg O Mg O Mg O Mg O Mg O Mg O Mg O Mg O Mg O W N W N W N W N", "positions_A": "2.96 2.96 36.76; 1.48 1.48 36.81; 1.48 1.48 34.69; 2.96 2.96 34.68; 2.96 2.96 32.58; 1.48 1.48 32.58; 1.48 1.48 30.48; 0.00 0.00 30.48; 2.96 2.96 28.38; 1.48 1.48 28.38; 1.48 1.48 26.28; 0.00 2.96 26.28; 0.00 0.00 24.18; 1.48 1.48 24.18; 1.48 1.48 22.08; 2.96 0.00 22.08; 0.00 2.96 19.98; 1.48 1.48 19.98; 1.48 1.48 17.87; 0.00 2.96 17.88; 0.00 0.00 15.79; 1.48 1.48 15.75; 1.48 0.00 6.00; 2.96 1.48 6.64; 1.48 1.48 8.25; 2.96 0.00 9.13; 1.48 0.00 10.79; 0.00 1.48 11.50; 1.48 1.48 13.13; 2.96 0.00 13.71"}, "run_times": ["structure search with the learned potential PET-MAD and D3 (30 atoms): 66 s on 16 vCPUs (AMD EPYC).", "r²SCAN+rVV10 relaxation of the stack in our DFT code (30 atoms): 37 s on 16 vCPUs (AMD EPYC).", "r²SCAN+rVV10 gating of the stack with frozen ions in our DFT code (30 atoms): 122 s on 16 vCPUs (Intel Xeon).", "r²SCAN+rVV10 gating of the stack with relaxed ions in our DFT code (30 atoms): 161 s on 16 vCPUs (AMD EPYC).", "r²SCAN+rVV10 dielectric response of the bulk crystal in our DFT code (2 atoms): 12 s on 16 vCPUs (AMD EPYC)."]}